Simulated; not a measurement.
{"formula": "Ni6AlSn", "space_group": "P4/mmm", "property": "Mössbauer parameters", "of": {"nucleus": "119Sn"}, "method": {"name": "r²SCAN", "program": "dft", "known_error": "In our tests its isomer shifts missed 27 measured ones by 0.12 mm/s on average, and its splittings were typically a quarter off, and too large for tin(II)."}, "notes": ["The parameters are for atoms at rest. Velocities are for the γ ray of 23.87 keV. The splitting has the sign of eQVzz, for the excited level's tabulated quadrupole moment Q of −132 mb (Stone, IAEA, INDC(NDS)-0833, 2021).", "The hyperfine field rests on the calculated magnetic order, leaves out its orbital and dipolar parts, and isn't given as a value. At Sb in Pd₂MnSb it was 15% too large (Phys. Rev. C 13, OSTI 7362589).", "The isomer shift is against CaSnO₃ or SnO₂, from the density at the nucleus by a straight line that is fitted to the measured shifts of 27 sites. How well it ranks similar crystals hasn't been tested.", "Spin–orbit coupling is left out, which can move the gradients at and beside Sn. In our tests it moved some heavy elements' by next to nothing, and Bi's in Bi₂Se₃ by over half.", "The gradients are those of the magnetic state, whose order, uneven filling of the orbitals or slight distortion can give a site a gradient or an asymmetry that the structure's symmetry forbids.", "The remaining notes are on the crystal's structure and ground state.", "r²SCAN can give a metal moments that are too large, or that the real one lacks, and can choose the wrong order."], "caution": "The crystal's structure or ground state is in some doubt; see the notes after the results.", "structure": {"cell": {"a": 3.622, "c": 7.177}, "sites": [["Ni", "1a", 0, 0, 0], ["Ni", "1b", 0, 0, 0.5], ["Ni", "4i", 0, 0.5, 0.2362], ["Al", "1c", 0.5, 0.5, 0], ["Sn", "1d", 0.5, 0.5, 0.5]], "relaxed_in": "r²SCAN", "starting_structure": "a calculated one, made by putting other elements into a structure from the Materials Project or the Crystallography Open Database and relaxing it with the learned potential PET-OMat"}, "values": {"sites": {"Sn": {"isomer_shift_mm_per_s": 1.43, "quadrupole_splitting_mm_per_s": -0.26, "Vzz_1e21_V_per_m2": 3.19, "asymmetry": 0, "Vzz_axis": "along c", "contact_hyperfine_field_T": null}}}, "ground_state": {"method": "r²SCAN", "program": "dft", "energy_above_hull_meV_per_atom": 12, "magnetic_order": "antiferromagnetic", "kind_of_order_is_decided_in_this_method": false}, "notes_on_the_results": {"notes": ["At Sn the calculation gives a contact hyperfine field of zero.", "By Löwdin's projections, Sn's valence shell holds 1.47 s and 3.02 p electrons, of which the p orbital along the axis of Vzz holds 0.99 electrons, and the two across it 1.02 each on average. These counts move charge from anions to cations, so they compare only between sites with like neighbours, and to about 0.03 electron. In our tests an imbalance of under 0.2 electron followed the gradient poorly. In a few test crystals an s electron was worth about +3.6 mm/s of shift, and a p electron −0.4.", "The remaining notes are on the crystal's structure and ground state.", "The magnetic order is undecided, since the lowest states are too close to rank with confidence."]}, "run_times": {"this_property": ["r²SCAN single point with electric field gradients, 2 runs (16 atoms, spin-polarised): 27 s (484 k-points) and 45 s (972 k-points) on 16 vCPUs (AMD EPYC).", "r²SCAN single point (16 atoms, 484 k-points, spin-polarised): 32 s on 16 vCPUs (AMD EPYC).", "Together these used 28 vCPU-minutes."]}}